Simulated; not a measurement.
{"formula": "YMnBr", "space_group": "P-3m1", "property": "band gap", "method": {"name": "HSE06, without phonons or spin–orbit coupling", "program": "dft", "known_error": "In our tests HSE06 left no gap in two magnets that are measured to have one of about 1 eV or more."}, "notes": ["The calculation keeps the crystal's symmetry, so it could miss a gap that needs orbitals or charges to order, or atoms to pair.", "The remaining notes are on the crystal's structure and ground state.", "Without a U, r²SCAN+rVV10 can turn an insulating oxide or halide with moments into a metal.", "r²SCAN+rVV10 can give a metal moments that are too large, or that the real one lacks, and can choose the wrong order."], "values": {"band_gap_eV": 0.0}, "structure": {"cell": {"a": 3.936, "c": 11.2}, "sites": [["Y", "2c", 0, 0, 0.1954], ["Mn", "2d", "1/3", "2/3", 0.0104], ["Br", "2d", "1/3", "2/3", 0.6401]], "relaxed_in": "r²SCAN+rVV10", "starting_structure": "a calculated one from the Open Quantum Materials Database"}, "ground_state": {"method": "r²SCAN+rVV10", "program": "dft", "energy_above_hull_meV_per_atom": 27, "band_gap_eV": 0.0, "magnetic_order": "antiferromagnetic"}, "notes_on_the_results": {"notes": ["The bands touch, cross or nearly do, so any gap is under 0.05 eV.", "The band edges aren't followed once the gap has closed, so how far the bands overlap or have crossed is unknown."]}, "run_times": {"this_property": ["HSE06 single point with band energies (6 atoms, 144 k-points, bands at 7 k-points, spin-polarised): 2.1 min on 16 vCPUs (Intel Xeon).", "PBEsol+U single point, 2 runs (6 atoms, 36 k-points, spin-polarised): 12 to 13 s each on 4 vCPUs (Intel Xeon).", "PBEsol+U search for the lowest filling of the orbitals (6 atoms, 36 k-points, spin-polarised, light settings): 47 s on 4 vCPUs (Intel Xeon).", "HSE06 single point (6 atoms, 144 k-points, spin-polarised): 62 s on 16 vCPUs (Intel Xeon).", "Together these used 54 vCPU-minutes."]}}